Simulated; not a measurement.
{"formula": "La2MgPd4Sn3", "space_group": "P-4m2", "property": "plasma frequency and Fermi velocity", "method": {"name": "r²SCAN", "program": "The DFT code and BoltzTraP2 26.3.1", "known_error": "In our tests on 28 metals, its plasma frequencies missed the measured ones by 13% in the median and were mostly too high, most of all in the magnets Fe and FeSn, at 1.7 and 2.6 times the measured."}, "notes": ["BoltzTraP2 interpolated the bands from 228 irreducible k-points. The sums over the Fermi surface are at 300 K, without spin–orbit coupling. The plasma frequency is Drude's, unscreened. All electrons are taken to have one mean free path λ, which isn't calculated. Correlations that make electrons heavier are left out."], "values": {"plasma_frequency_eV": 3.64, "rms_fermi_velocity_1e5_m_per_s": 4.78, "resistivity_times_mean_free_path_1e-16_ohm_m2": 18.9, "lowest_plasma_frequency_eV": 2.89, "highest_plasma_frequency_eV": 3.96, "resistivity_times_mean_free_path_along_best_axis_1e-16_ohm_m2": 15.6, "resistivity_times_mean_free_path_along_worst_axis_1e-16_ohm_m2": 32.9}, "structure": {"cell": {"a": 4.593, "c": 10.663}, "sites": [["La", "2g", 0, 0.5, 0.2606], ["Mg", "1a", 0, 0, 0], ["Pd", "1c", 0.5, 0.5, 0.5], ["Pd", "1d", 0, 0, 0.5], ["Pd", "2g", 0, 0.5, 0.8731], ["Sn", "1b", 0.5, 0.5, 0], ["Sn", "2g", 0, 0.5, 0.6287]], "relaxed_in": "r²SCAN", "starting_structure": "a calculated one from the Alexandria database"}, "ground_state": {"method": "r²SCAN", "program": "dft", "energy_above_hull_meV_per_atom": 22, "magnetic_order": "none"}, "notes_on_the_results": {"notes": ["The plasma frequency is 3.96 eV in the ab plane and 2.89 along c, with a root mean square of 3.64. On their own k-mesh, these sums have 0.50 states per eV and atom at the Fermi level.", "The resistivity times λ is 15.6 × 10⁻¹⁶ Ω m² in the ab plane and 32.9 along c, with a harmonic mean of 18.9."]}, "run_times": {"this_property": ["r²SCAN single point with band energies (10 atoms, 196 k-points, bands at 40 k-points): 28 s on 4 vCPUs (AMD EPYC).", "r²SCAN single point with band energies, 4 runs (10 atoms, 196 k-points): from 15 s (bands at 105 k-points) to 44 s (bands at 320 k-points) on 16 vCPUs, summing to 2.0 min.", "BoltzTraP2, band interpolation and Boltzmann transport, 3 runs (10 atoms, 8 bands): from 4 s (40 irreducible k-points) to 5 s (228 irreducible k-points) on 4 vCPUs (AMD EPYC), summing to 13 s.", "Together these used 34 vCPU-minutes."]}}